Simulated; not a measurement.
{"material": "amorphous Hf₆₃Zr₃₇ oxide", "family": "amorphous high-κ oxides", "design": {"base": "Zr", "second": "Hf", "second_percent": 63, "third": null, "third_percent": 0, "fourth": null, "fourth_percent": 0, "nitrogen": 0}, "nominal_atomic_percent": {"Hf": 21.0, "O": 66.67, "Zr": 12.33}, "method": "One cell of this glass, which learned potentials quenched from the melt and DFT then relaxed. One cell's values scatter about the glass's. Springs kept the hot anions from pairing. So fast a quench leaves more disorder than a real glass has, and the composition may really crystallise or unmix. VASP then calculated the cells in r²SCAN+rVV10 at one k-point, without spin. A cell counts as relaxed if no force is over 0.15 eV/Å. A learned potential proposes how the ions follow a strain or a field, and directions in which it slides are pinned. That can leave one cell's modulus a fifth too high. The moduli are Voigt's averages, an upper bound. Neighbours are counted within 1.32 times the cation's usual distance to its three nearest anions, and their means are over the cations. The mean bond length averages each kind of bond's median. The formation energy is from the elements' crystals and molecules, whose runs had their own cutoff and k-meshes, with no correction. The electrons' responses are plain r²SCAN's. The spectrum is of independent electrons on a finer mesh, with the empty bands raised by HSE06's shift. Tauc's line is fitted where α is 30,000 to 200,000 per cm, and no gap is given where it ends well below the cells' lowest transitions. The index is at 633 nm, from ε∞ in a finite field, with that spectrum's dispersion.", "check_against_measurements": {"summary": "Against measurements on dense films and bulk glasses of oxides and oxynitrides, this method's mean error, and its root-mean-square error in a change, were: density 1% low and 5% (45 cases); Young's modulus 18% low and 21% (29 cases); index 1% high and 3% (34 cases); dielectric constant κ 3% low and 37% (76 cases); Tauc gap 13% low and 23% (31 cases, and 1 with no value). Over amorphous materials of all sorts, they were 1% high and 2% for 50 bond lengths, and 1% high and 13% for 53 coordination numbers. No formation energy or thermal conductivity was compared.", "properties": {"density": {"bar": "met", "least_change_taken_as_resolved": "12%"}, "Young's modulus": {"bar": "missed, with an error in a change of 21% (23% among films), against a bar of 11% and 64% for predicting no change", "least_change_taken_as_resolved": "26%"}, "refractive index": {"bar": "missed, with an error in a change of 4.1% among films, against a bar of 3.5% and 19% for predicting no change", "least_change_taken_as_resolved": "7%"}, "dielectric constant κ": {"bar": "missed, with an error in a change of 37% (45% among films), against a bar of 15% and 90% for predicting no change", "least_change_taken_as_resolved": "57%"}, "Tauc gap": {"bar": "missed, with an error in a change of 23%, against a bar of 9% and 39% for predicting no change", "least_change_taken_as_resolved": "26%"}, "mean bond length": {"bar": "missed, with an error in a change of 2.7% among films, against a bar of 2% and 22% for predicting no change", "least_change_taken_as_resolved": "4%"}, "mean coordination number": {"bar": "missed, with an error in a change of 13% (15% among films), against a bar of 10% and 69% for predicting no change", "least_change_taken_as_resolved": "17%"}}}, "known_limit": "In the comparison with measurements, five of nine films with much La or Zr had a calculated κ of 1.6 to 1.8 times the measured one, though two of LaLuO₃ had a third too little. So a rise in κ that comes from adding either may not be real.", "atoms_in_the_cell": {"Hf": 21, "O": 66, "Zr": 12}, "density_g_per_cm3": 8.089, "youngs_modulus_gpa": 172.267, "mean_coordination": 6.273, "mean_bond_length_angstrom": 2.116, "formation_energy_ev_per_atom": -3.705, "static_dielectric_constant": 21.056, "refractive_index": 2.144, "tauc_gap_ev": 5.227, "bulk_modulus_gpa": 155.06, "shear_modulus_gpa": 65.509, "electronic_dielectric_constant": 4.454, "hse06_gap_between_levels_at_gamma_ev": 4.894, "failures": [], "structure_from_the_learned_potential": {"cubic_cell_side_angstrom": 10.671, "positions_angstrom": {"Hf": [[9.506, 0.508, 1.558], [9.48, 4.822, 5.691], [7.556, 6.966, 9.985], [4.449, 4.575, 5.675], [6.899, 0.186, 6.468], [6.802, 3.631, 8.207], [4.076, 6.489, 8.32], [8.633, 9.76, 9.038], [4.721, 7.665, 4.002], [3.95, 1.867, 10.257], [4.605, 9.823, 8.399], [7.792, 5.781, 2.746], [8.335, 8.588, 3.957], [2.79, 2.771, 3.042], [9.981, 1.743, 7.857], [10.265, 3.499, 2.836], [4.387, 7.922, 0.736], [0.106, 6.875, 8.331], [6.439, 10.323, 1.054], [2.287, 4.751, 0.167], [7.171, 6.993, 6.605]], "O": [[4.244, 5.908, 10.528], [1.029, 8.032, 2.963], [6.67, 7.308, 3.447], [10.397, 0.163, 9.182], [7.043, 8.811, 5.624], [6.233, 8.491, 0.092], [9.115, 7.349, 2.477], [4.893, 0.025, 10.426], [8.065, 9.961, 2.403], [3.003, 5.615, 6.853], [1.038, 2.531, 4.021], [0.657, 8.188, 9.698], [4.757, 10.583, 6.283], [0.076, 5.063, 7.256], [1.448, 3.983, 1.958], [7.421, 4.838, 9.862], [2.827, 7.09, 4.779], [5.186, 9.253, 2.424], [6.661, 0.741, 4.559], [3.838, 3.448, 1.17], [3.306, 4.533, 3.943], [5.986, 3.54, 4.94], [7.883, 5.014, 6.964], [2.147, 1.087, 10.545], [1.438, 6.349, 1.148], [4.108, 1.203, 8.357], [9.719, 2.588, 5.974], [6.604, 4.026, 2.245], [3.908, 6.804, 2.427], [9.65, 6.174, 10.046], [5.809, 2.904, 9.961], [8.68, 6.686, 5.145], [3.236, 3.21, 6.585], [0.748, 7.899, 6.78], [8.802, 8.468, 10.596], [9.573, 9.85, 4.764], [2.009, 5.99, 9.046], [2.717, 9.109, 0.855], [0.227, 9.75, 0.968], [2.46, 10.035, 7.921], [5.225, 4.738, 7.703], [9.324, 4.893, 1.635], [1.248, 2.09, 7.581], [5.48, 6.397, 5.525], [5.936, 1.298, 2.252], [8.875, 0.176, 7.184], [9.862, 2.443, 1.013], [6.204, 7.01, 8.438], [8.801, 2.919, 8.868], [0.671, 3.963, 9.802], [4.051, 8.162, 7.053], [8.064, 0.33, 10.647], [1.563, 0.04, 5.556], [8.719, 7.775, 8.074], [3.158, 3.593, 9.353], [6.667, 9.879, 8.294], [3.825, 8.256, 9.48], [6.765, 1.989, 7.18], [0.426, 0.4, 2.911], [0.247, 5.152, 4.142], [9.053, 1.767, 3.319], [3.751, 1.801, 4.649], [8.512, 4.158, 3.968], [3.235, 0.832, 2.426], [3.418, 9.379, 4.181], [6.727, 6.23, 1.055]], "Zr": [[1.574, 10.026, 9.819], [4.754, 0.291, 3.798], [9.467, 4.108, 10.409], [1.855, 6.12, 3.293], [1.909, 4.135, 7.84], [2.337, 8.738, 6.083], [3.018, 1.247, 6.608], [10.508, 0.906, 4.806], [10.538, 7.68, 0.973], [5.663, 4.468, 0.543], [7.053, 2.566, 3.642], [1.927, 9.815, 2.542]]}}, "structure_relaxed_by_dft": {"cubic_cell_side_angstrom": 10.659, "positions_angstrom": {"Hf": [[9.507, 0.513, 1.554], [9.462, 4.807, 5.693], [7.534, 6.97, 9.963], [4.445, 4.566, 5.677], [6.908, 0.177, 6.444], [6.788, 3.616, 8.201], [4.064, 6.489, 8.308], [8.663, 9.742, 9.014], [4.718, 7.664, 4.007], [3.957, 1.853, 10.264], [4.633, 9.813, 8.389], [7.776, 5.769, 2.735], [8.319, 8.571, 3.954], [2.789, 2.776, 3.038], [9.974, 1.759, 7.864], [10.258, 3.506, 2.841], [4.361, 7.913, 0.736], [0.103, 6.844, 8.335], [6.462, 10.291, 1.039], [2.28, 4.749, 0.165], [7.155, 6.974, 6.598]], "O": [[4.226, 5.91, 10.51], [1.023, 8.025, 2.976], [6.658, 7.296, 3.44], [10.413, 0.168, 9.155], [7.01, 8.795, 5.605], [6.208, 8.468, 0.081], [9.102, 7.338, 2.48], [4.891, 0.007, 10.415], [8.066, 9.948, 2.395], [2.992, 5.611, 6.846], [1.03, 2.52, 4.003], [0.625, 8.192, 9.676], [4.779, 10.574, 6.295], [0.074, 5.044, 7.25], [1.452, 4.001, 1.963], [7.398, 4.845, 9.857], [2.831, 7.084, 4.779], [5.183, 9.237, 2.418], [6.66, 0.736, 4.535], [3.832, 3.445, 1.175], [3.291, 4.527, 3.956], [5.976, 3.542, 4.916], [7.87, 5.013, 6.973], [2.144, 1.082, 10.515], [1.43, 6.353, 1.139], [4.111, 1.193, 8.363], [9.685, 2.603, 5.968], [6.612, 4.004, 2.224], [3.911, 6.79, 2.429], [9.63, 6.169, 10.038], [5.801, 2.9, 9.941], [8.662, 6.68, 5.143], [3.276, 3.194, 6.605], [0.74, 7.876, 6.784], [8.777, 8.466, 10.598], [9.528, 9.848, 4.782], [1.995, 5.979, 9.038], [2.698, 9.093, 0.872], [0.233, 9.745, 0.967], [2.476, 10.03, 7.895], [5.22, 4.743, 7.699], [9.321, 4.902, 1.639], [1.243, 2.094, 7.528], [5.472, 6.386, 5.518], [5.932, 1.281, 2.218], [8.88, 0.203, 7.17], [9.87, 2.45, 1.017], [6.176, 7.018, 8.426], [8.77, 2.917, 8.866], [0.661, 3.955, 9.79], [4.055, 8.155, 7.04], [8.072, 0.328, 10.62], [1.556, 0.026, 5.539], [8.695, 7.754, 8.075], [3.151, 3.581, 9.352], [6.692, 9.871, 8.281], [3.795, 8.263, 9.47], [6.754, 1.991, 7.145], [0.403, 0.383, 2.926], [0.247, 5.146, 4.151], [9.046, 1.769, 3.309], [3.744, 1.789, 4.635], [8.502, 4.156, 3.966], [3.224, 0.841, 2.403], [3.42, 9.379, 4.177], [6.708, 6.227, 1.058]], "Zr": [[1.599, 9.995, 9.802], [4.758, 0.292, 3.767], [9.445, 4.105, 10.406], [1.854, 6.113, 3.295], [1.912, 4.119, 7.831], [2.327, 8.72, 6.08], [3.029, 1.235, 6.6], [10.484, 0.91, 4.825], [10.513, 7.677, 0.979], [5.66, 4.474, 0.539], [7.056, 2.556, 3.63], [1.919, 9.811, 2.562]]}}, "run_times": ["melt and quench on the learned potential PET-MAD-S 1.6, 2 runs (99 atoms): 6,845 to 6,940 s each on 4 vCPUs (AMD EPYC).", "r²SCAN+rVV10 relaxation in VASP, 6 runs (99 to 102 atoms): 305 to 426 s each on 16 vCPUs (AMD EPYC, Intel Xeon).", "r²SCAN response to a field in VASP, 4 runs (99 to 102 atoms): 1,109 to 2,073 s each on 16 vCPUs (AMD EPYC, Intel Xeon).", "r²SCAN+rVV10 force constants in VASP, 4 runs (99 to 102 atoms): 506 to 821 s each on 16 vCPUs (AMD EPYC, Intel Xeon).", "r²SCAN+rVV10 elastic constants in VASP, 6 runs (99 to 102 atoms): 877 to 1,688 s each on 16 vCPUs (AMD EPYC, Intel Xeon).", "HSE06 levels in VASP, 4 runs (99 to 102 atoms): 206 to 380 s each on 16 vCPUs (AMD EPYC).", "r²SCAN optical spectrum in VASP, 4 runs (99 to 102 atoms): 489 to 1,205 s each on 16 vCPUs (AMD EPYC, Intel Xeon).", "melt and quench on the learned potential PET-MAD-S 1.6 (with VASP's single points, to correct its pressure), 4 runs (99 to 102 atoms): 5,967 to 8,184 s each on 4 vCPUs (AMD EPYC)."]}